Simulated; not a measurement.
{"formula": "SrZn2MnF8", "space_group": "I-4", "property": "Bader charges", "method": {"name": "r²SCAN+U (U = 1.7 eV on Mn), with Bader's analysis of the density", "program": "our DFT code", "known_error": "In our tests on over 100 crystals, our DFT code's and VASP's mean charges of an element differed by 0.01 e in the median, and by about 0.3 e at most, in perchlorates, where our DFT code's match a calculation with all the electrons."}, "notes": ["A Bader charge is not an oxidation state: in a salt it's usually smaller, and in an alloy it also counts how the atoms share the space.", "Our own script averages the atoms' charges, and gives any maximum of the density on a bond between two like atoms of a non-metal or metalloid to those atoms.", "The remaining notes are on the crystal's structure and ground state.", "In our tests on five chlorides and bromides, the gap in r²SCAN with a U was up to 1.5 eV too narrow. We have tested no fluoride, whose gap may be several eV too narrow.", "r²SCAN+U can choose the wrong magnetic order, or give one to a crystal that really has none."], "caution": "The crystal's structure or ground state is in some doubt; see the notes after the results.", "structure": {"cell": {"a": 5.276, "c": 11.105}, "sites": [["Sr", "2a", 0, 0, 0], ["Zn", "2b", 0, 0, 0.5], ["Zn", "2c", 0, 0.5, 0.25], ["Mn", "2d", 0, 0.5, 0.75], ["F", "8g", 0.1612, 0.2614, 0.5934], ["F", "8g", 0.1925, 0.7601, 0.1695]], "relaxed_in": "r²SCAN+U (U = 1.7 eV on Mn)", "starting_structure": "a calculated one from the Alexandria database"}, "values": {"mean_charges_e": {"Sr": 1.72, "Zn": 1.49, "Mn": 1.7, "F": -0.8}, "mean_basin_volumes_Å3": {"Sr": 15.4, "Zn": 9.9, "Mn": 10.0, "F": 13.7}}, "ground_state": {"method": "r²SCAN+U", "program": "our DFT code", "energy_above_hull_meV_per_atom": 44, "magnetic_order": "ferromagnetic", "kind_of_order_is_decided_in_this_method": false}, "notes_on_the_results": {"notes": ["The remaining notes are on the crystal's structure and ground state.", "The magnetic order is undecided, since the lowest states are too close to rank with confidence.", "The gap depends on the order: in r²SCAN+U and on the same k-points, another state, with opposed spins and no net moment, has a gap that is 0.20 eV wider."]}, "run_times": {"this_property": ["Our DFT code, r²SCAN+U single point with Bader charges (12 atoms, 256 k-points, spin-polarised): 72 s on 4 vCPUs (AMD EPYC)."]}}